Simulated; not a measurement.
{"step": "SiF2N(CH3)2* → N(CH3)2* + SiF2*", "face": "CoSi₂(110)", "about": "Part of a network of reactions for the thermal atomic layer deposition of CoSi2 on itself. The slab was cut from the crystal at rev-vdW-DF2's lattice (a = 5.349 Å), and is 7.6 Å thick, with its lowest 60% of atoms held and Co and Si outermost. In rev-vdW-DF2 its surface energy is 16% above that of the lowest face that was tried, (111), at chemical potentials midway between those of the film's equilibria with its two neighbouring solids. In rev-vdW-DF2's tests of this slab with Cl, CO and an adatom, a finer k-mesh than the energies' moved an energy of adsorption by up to 0.03 eV (1.8%), a wider cell (where the site was the same) by 0.02 eV (1.3%), and more held layers by 0.03 eV (1.8%), where the percentages are of those energies' mean size.", "method": "Plane-wave PAW DFT in our DFT code. rev-vdW-DF2 made the structures and vibrations, from starts that learned potentials proposed, and r²SCAN+rVV10, optB88-vdW and RPBE are single points on those structures. optB88-vdW is close kin to rev-vdW-DF2, so their agreement shows little, and RPBE has no dispersion, so it binds large fragments too weakly. A star marks what is adsorbed. Each fragment is alone in its cell on a clean face, where a film that grows is crowded and rough. Energies are electronic, with no zero-point energy unless they say so. The slab is Co30Si60, with its lowest 54 atoms held, in a cell of 1.21 nm² by 25 Å, with a dipole correction. Its k-mesh is 2×2 shifted for structures and 3×3 shifted for energies, which are extrapolated from a Gaussian smearing of 0.2 eV. Each energy had a search for lower electronic states. rev-vdW-DF2's also tested for a magnet, and the other methods have spin only where it found one. Wavenumbers are with the slab held still, so by the reduced mass the stretch of a bond to one of its atoms is too low, by up to about half where that atom is much the lighter. Reactants and products are each at their lowest found, and apart, from runs that aren't among those timed here. Atoms count as bonded within 1.22 times the sum of their covalent radii plus 0.1 Å, and hollows of different stacking aren't told apart.", "search": "The learned potential PET-MAD began 18 scans and 40 guesses with the bonds half made, and refined the lowest, which it also tried at 24 other places. Another learned potential climbed from 32 copies of the lowest tops. DFT tried 4 of the lowest paths, and a lower one may exist. Moves between sites and conformers are taken to be faster than the step. One calculator jumped between all these structures, which is the likely cause of any warning on its trajectory's energy.", "known_errors": ["Against 15 barriers of small molecules on Ru, Rh, Ir and NiAl, derived from measurements (three are those of functionals that match molecular beams, one of them RPBE), the mean absolute error was 0.41 eV (46% of the mean size) in rev-vdW-DF2, 0.50 (55%) in r²SCAN+rVV10, 0.35 (39%) in optB88-vdW and 0.16 (18%) in RPBE. On average rev-vdW-DF2 put the 7 from the gas 0.56 eV (77%) too low, the 5 splittings on the surface 0.29 eV (31%) too low and the 3 recombinations 0.28 eV (22%) too high. In rev-vdW-DF2, 29 differences between them of over 0.2 eV (0.87 on average) were 58% off, and 86% had the right sign. So rev-vdW-DF2 missed our pass mark (0.2 eV and 25%, with differences under 50% off and 85% right in sign). RPBE met it. Trends between faces are barely tested. No measured case had a halogen, a precursor or a large ligand, or was on Mo or a silicide.", "A random 162 steps were searched again on PET-MAD alone, about three times as hard and from another seed. In rev-vdW-DF2 its top was over 0.1 eV lower (about 14% of a typical barrier) in 24, and that much higher in 11. Only 10 of the lower ones were converged saddles that lead to the products, and those were at most 0.5 eV lower.", "As a test of the program alone, VASP made r²SCAN+rVV10 single points on the same structures for 1099 steps of smaller fragments without spin. Its barriers differed from our DFT code's by a mean 0.004 eV (0.6% of their mean size), and by at most 0.03."], "outcome": "The top is a saddle that was converged on DFT's forces, with a negative curvature along its mode. DFT relaxations from its two sides gave the structures before and after it. Those could stop at 0.05 eV/Å, so either may be a shelf and no true minimum.", "top_above_the_reactants_eV": {"rev-vdW-DF2": 0.69, "r²SCAN+rVV10": 0.8, "optB88-vdW": 0.65, "RPBE": 0.69, "range": "0.15 eV, 21% of their mean size (0.15 eV without RPBE)"}, "reaction_energy_eV": {"rev-vdW-DF2": 0.16, "r²SCAN+rVV10": 0.13, "optB88-vdW": 0.19, "RPBE": 0.18, "range": "0.06 eV, 36% of their mean size (0.06 eV without RPBE)", "signs": "agree"}, "rates": {"about": "By transition-state theory, at kT/h over the highest in free energy of the top and the two sides, with no tunnelling, diffusion or count of equivalent paths. Where two fragments meet, a constant is per site, and is to be multiplied by both coverages. The adsorbate's atoms vibrate harmonically on a rigid slab, with imaginary modes and those under 50 cm⁻¹ raised to that, which understates the entropy of what is loosely bound.", "°C": [200, 300, 400], "forward": {"rev-vdW-DF2_zero_point_change_to_the_top_eV": -0.06, "rev-vdW-DF2_prefactor_over_the_top_at_300_°C_per_s": "1.2e+13", "log10_rate_constant_per_s": {"rev-vdW-DF2": [6.2, 7.5, 8.3], "r²SCAN+rVV10": [5.1, 6.5, 7.6], "optB88-vdW": [6.7, 7.8, 8.7], "RPBE": [6.3, 7.5, 8.4], "range": [1.6, 1.3, 1.1], "range_without_RPBE": [1.6, 1.3, 1.1]}}, "backward": {"rev-vdW-DF2_zero_point_change_to_the_top_eV": -0.02, "rev-vdW-DF2_prefactor_over_the_top_at_300_°C_per_s": "2.6e+12", "log10_rate_constant_per_s": {"rev-vdW-DF2": [6.9, 7.9, 8.5], "r²SCAN+rVV10": [5.5, 6.7, 7.6], "optB88-vdW": [7.7, 8.5, 9.1], "RPBE": [7.2, 8.1, 8.8], "range": [2.2, 1.8, 1.5], "range_without_RPBE": [2.2, 1.8, 1.5]}}}, "in_rev-vdW-DF2": {"apart": {"SiF2N(CH3)2*": "N to 1 Si; Si to 1 Co and 1 Si", "N(CH3)2*": "N to 2 Si", "SiF2*": "Si to 1 Co and 1 Si"}, "along_the_path": {"before": {"eV_against_the_top_on_the_structures_mesh": -0.36, "parting_N5–Si10_Å": 1.97, "bonded": "N to 1 Si; Si to 1 Co and 1 Si"}, "top": {"eV_against_the_top_on_the_structures_mesh": 0.0, "parting_N5–Si10_Å": 3.0, "bonded": "N to 1 Si; Si to 1 Co and 1 Si"}, "after": {"eV_against_the_top_on_the_structures_mesh": -0.61, "parting_N5–Si10_Å": 4.4, "bonded": "N to 2 Si; Si to 1 Co and 1 Si"}}, "at_the_top": {"bonds_to_the_slab_Å": {"N5–Si(s)": [1.83], "Si10–Co(s)": [2.13], "Si10–Si(s)": [2.79]}, "own_bonds_Å": {"C1–N5": 1.48, "N5–C6": 1.47, "Si10–F11": 1.61, "Si10–F12": 1.61}, "bader_charge_e": -0.54, "bader_charges_e": {"C1": 0.29, "N5": -1.35, "C6": 0.3, "Si10": 1.84, "F11": -0.86, "F12": -0.85}, "work_function_eV": {"clean": 5.09, "with_it": 4.84}, "d_band_centre_of_the_bonded_atoms_when_clean_eV": -1.17, "largest_move_of_a_slab_atom_Å": 0.29, "wavenumbers_cm-1": "10 61 86 97 116 146 181 200 204 238 248 265 281 346 380 505 822 839 888 1012 1068 1101 1115 1198 1380 1405 1408 1425 1428 1446 2878 2886 2946 2968 2990 3003", "structure_Å": "C1 0.00 0.00 2.43; H2 -0.71 -0.81 2.69; H3 0.77 -0.41 1.77; H4 0.49 0.35 3.35; N5 -0.69 1.13 1.78; C6 -1.69 1.67 2.72; H7 -2.47 0.92 2.96; H8 -2.18 2.56 2.29; H9 -1.20 1.98 3.66; Si10 1.30 3.35 2.06; F11 0.20 4.02 3.02; F12 2.02 2.35 3.10; Si(s) -1.33 0.84 0.09; Co(s) 1.90 3.89 0.09; Si(s) 1.44 1.67 -0.15"}}, "doubts": ["Some of these results are doubtful; see the notes after them."], "notes_on_the_results": {"doubts": ["On a rigid slab the saddle has no imaginary mode, so its lowest one is left out of the rates."]}, "run_times": ["a search for a fragment's poses with the learned potential PET-MAD (102 atoms): 1,076 s on 16 vCPUs (AMD EPYC).", "a search for a step's saddles with the learned potential PET-MAD (102 atoms): 1,793 s on 16 vCPUs (AMD EPYC).", "rev-vdW-DF2 search for a saddle and its ends in our DFT code, with the learned potential PET-MAD choosing the steps, 2 runs (102 atoms): 801 to 1,214 s each on 16 vCPUs (AMD EPYC).", "rev-vdW-DF2 relaxation of a slab in our DFT code (90 atoms): 25 s on 16 vCPUs (AMD EPYC).", "rev-vdW-DF2 single point on a slab in our DFT code, with a search for lower electronic states, 3 runs (90 to 102 atoms): 59 to 470 s each on 16 vCPUs (AMD EPYC, Intel Xeon).", "r²SCAN+rVV10 single point on a slab in our DFT code, with a search for lower electronic states, 2 runs (90 to 102 atoms): 132 to 283 s each on 16 vCPUs (AMD EPYC).", "optB88-vdW single point on a slab in our DFT code, with a search for lower electronic states, 2 runs (90 to 102 atoms): 69 to 154 s each on 16 vCPUs (AMD EPYC, Intel Xeon).", "RPBE single point on a slab in our DFT code, with a search for lower electronic states, 2 runs (90 to 102 atoms): 38 to 49 s each on 16 vCPUs (AMD EPYC).", "searches for saddles and their ends with a learned potential, and not DFT (102 atoms): 29 s on one shared H100.", "rev-vdW-DF2 force constants of an adsorbate by finite differences in our DFT code, 2 runs (102 atoms): 647 to 713 s each on 16 vCPUs (AMD EPYC)."]}